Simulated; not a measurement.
{"formula": "Ba3Al2N4", "space_group": "Pnna", "property": "surface energy and band edges", "of": {"face": "(1 0 0)", "termination": "2 Ba, with 2 N at 0.95 Å and 2 N at 1.62 Å beneath it as cut"}, "method": {"name": "r²SCAN on a slab, with HSE06 for the band edges that are marked so", "program": "dft", "known_error": "In our tests on ten faces, ionisation energies were on average 0.4 eV off in HSE06 and 0.8 in r²SCAN, and up to 1.1 and 1.7 too low (MgO), and seven faces' affinities 0.3 and 0.4 eV off on average, and up to 0.9 and 1.2; the surface energy is untested."}, "notes": ["The band edges are the crystal's own, and leave out the face's states in the gap.", "The cut isn't flat, but goes round some atoms.", "The cut breaks 23.4 Ba–N (2.71 to 3.34 Å) bonds per nm², for the two new faces together.", "The slab is bare and stoichiometric. A learned potential (PET-OMat) chose its cut and starting positions, from which r²SCAN relaxed it, with its middle held. A reconstruction may have been missed.", "The remaining notes are on the crystal's structure and ground state.", "The gap in r²SCAN is typically 20 to 30% too narrow, by our tests."], "caution": "Some of these results are doubtful; see the notes after them.", "structure": {"cell": {"a": 6.208, "b": 10.192, "c": 10.07}, "sites": [["Ba", "4c", 0.25, 0, 0.0925], ["Ba", "8e", 0.1174, 0.156, 0.4144], ["Al", "4c", 0.25, 0, 0.7682], ["Al", "4d", 0.6736, 0.25, 0.25], ["N", "8e", 0.0354, 0.0991, 0.6721], ["N", "8e", 0.1436, 0.6452, 0.633]], "relaxed_in": "r²SCAN", "starting_structure": "a calculated one from the Materials Project", "slab": {"atoms": 108, "thickness_A": 18.6, "surface_cell": {"a": 10.07, "b": 10.19, "gamma": 90.0}}}, "values": {"surface_energy_J_per_m2": 0.93, "ionisation_energy_eV": 1.22, "electron_affinity_eV": -0.81, "ionisation_energy_hse06_eV": 1.39, "electron_affinity_hse06_eV": -1.2, "gap_at_face_eV": 0.18, "empty_surface_states_below_conduction_bottom_eV": 1.85, "tensile_surface_stress_averaged_over_directions_N_per_m": 1.1, "outer_atoms_move_out_from_slab_middle_A": {"Ba": 0.37}}, "ground_state": {"method": "r²SCAN", "program": "dft", "energy_above_hull_meV_per_atom": 0, "magnetic_order": "none"}, "notes_on_the_results": {"notes": ["The ionisation energy lies outside the usual range, so it may be wrong.", "Relaxing moves Ba atoms by up to 1.8 Å, so the values are of a face that has rearranged, and may no longer end as it was cut.", "The lowest of the face's empty states lies only 1.04 eV under the vacuum level, and so may reach well outside the face."]}, "run_times": {"this_property": ["The learned potential PET-OMat, first guess at the structure, which DFT may not use (36 atoms): 8 s on 4 vCPUs (Intel Xeon).", "The learned potential PET-OMat, screening and relaxations of candidate slabs, 4 runs: from 83 s (at most 128 atoms, 1 face) to 11 min (at most 128 atoms, 12 faces) on 16 vCPUs, summing to 18 min.", "r²SCAN relaxation in a fixed cell, 6 runs (cell with vacuum): from 39 s (72 atoms, 6 k-points, 6 steps) to 2.2 min (108 atoms, 9 k-points, 7 steps) on 16 vCPUs (AMD EPYC), summing to 8.1 min.", "r²SCAN single point, 12 runs: from 14 s (36 atoms, 54 k-points) to 88 s (108 atoms, 15 k-points, cell with vacuum) on 16 vCPUs, summing to 7.5 min.", "r²SCAN single point (36 atoms, 32 k-points): 36 s on 4 vCPUs (AMD EPYC).", "r²SCAN single point with band energies, 3 runs (108 atoms, cell with vacuum): from 2.1 min (15 k-points, bands at 17 k-points) to 2.8 min (9 k-points, bands at 14 k-points) on 16 vCPUs (AMD EPYC), summing to 7.2 min.", "r²SCAN single point with band energies, 2 runs (36 atoms, bands at 1 k-point): 30 s (12 k-points) and 33 s (16 k-points) on 4 vCPUs (AMD EPYC).", "HSE06 single point with band energies (36 atoms, 16 k-points, bands at 2 k-points): 24 s on 32 vCPUs (AMD EPYC).", "HSE06 single point, 3 runs (72 atoms, cell with vacuum): from 65 min (4 k-points) to 2.6 h (6 k-points) on 16 vCPUs (AMD EPYC), summing to 5.3 h.", "Together these used 97 vCPU-hours.", "These runs were for 3 cuts of its faces together."]}}